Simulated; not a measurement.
{"formula": "ZnSn2F6", "space_group": "C2/m", "property": "one free layer's structure and bands, and the energy to peel it off the crystal", "method": {"name": "r²SCAN+rVV10, with HSE06 for the gap that is marked so", "program": "dft", "known_error": "In our tests its exfoliation energies lay within the wide scatter of measurements for three crystals and 35% under the one measurement for a fourth, the gaps of 11 monolayers were on average a fifth narrower than tunnelling spectra give on a substrate (which itself narrows them), and the ionisation energies of three dichalcogenides were within 0.15 eV of the usual values on a substrate, so that with the narrow gaps their affinities came out 0.4 to 0.6 eV too large, while wide-gap BN's ionisation energy was 1.5 eV too small. Those tests were all without HSE06."}, "notes": ["Here k is in the reciprocal vectors of the layer's cell.", "The layer's other figures leave out spin–orbit coupling.", "The shortest contact between the crystal's layers is F–F.", "The layer was relaxed with about 14 Å of vacuum between its images, keeping its symmetry, and wasn't tested for distortions or unstable vibrations. Its cell is converged to about 0.3% by its stress, with any steps made between relaxations in fixed cells.", "The space group and the ground state are the bulk crystal's, as are the sizes of the errors in the later notes, though their warnings about the method hold for the layer too.", "The remaining notes are on the crystal's structure and ground state.", "The gap of a halide in r²SCAN+rVV10 is typically 25 to 35% too narrow, by our tests."], "caution": "Some of these results are doubtful; see the notes after them.", "structure": {"free_layer": {"layer_group_in_its_standard_setting": "c2/m11", "cell": {"a": 3.397, "b": 8.721, "gamma": 101.23}, "columns": ["element", "x", "y", "height_Å"], "atoms": [["Zn", 0.0, 0.0, 0.0], ["Sn", 0.6718, 0.3436, -1.046], ["Sn", 0.3282, 0.6564, 1.046], ["F", 0.5262, 0.0524, -1.148], ["F", 0.2725, 0.5451, -0.865], ["F", 0.8819, 0.7638, -0.13], ["F", 0.1181, 0.2362, 0.13], ["F", 0.7275, 0.4549, 0.865], ["F", 0.4738, 0.9476, 1.148]], "relaxed_in": "r²SCAN+rVV10"}, "bulk_crystal": {"cell": {"a": 9.542, "b": 3.394, "c": 8.16, "beta": 102.99}, "sites": [["Zn", "2a", 0, 0, 0], ["Sn", "4i", 0.2133, 0, 0.6952], ["F", "4i", 0.1254, 0, 0.2323], ["F", "4i", 0.3522, 0, 0.5163], ["F", "4i", 0.3814, 0, 0.0386]], "relaxed_in": "r²SCAN+rVV10", "starting_structure": "a calculated one from the Alexandria database"}}, "values": {"exfoliation_energy_meV_per_Å2": 23.2, "exfoliation_energy_meV_per_atom": 74, "exfoliation_energy_without_relaxing_the_layer_meV_per_Å2": 32.9, "layer_band_gap_eV": 4.0, "layer_gap_is_direct": null, "layer_least_direct_gap_eV": 4.02, "layer_least_direct_gap_at": "k = (0.5, 0)", "layer_band_gap_hse06_eV": 4.61, "layer_band_gap_with_spin_orbit_eV": 3.97, "layer_ionisation_energy_eV": 6.82, "layer_electron_affinity_eV": 2.82, "layer_magnetic_order": "none", "layer_thickness_between_outermost_nuclei_Å": 2.3, "layer_strain_when_freed_percent": {"least": 0.1, "greatest": 0.9}, "layer_spacing_in_the_crystal_Å": 4.48, "shortest_contact_between_layers_Å": 2.89}, "ground_state": {"method": "r²SCAN+rVV10", "program": "dft", "energy_above_hull_meV_per_atom": 104, "magnetic_order": "none"}, "notes_on_the_results": {"notes": ["The layer's gap comes out indirect, with its valence top at a point near k = (0.45, −0.23) and its conduction bottom at k = (0.5, 0), but by under 0.1 eV, too little for the method to settle.", "In HSE06, by the DFT code, at the same positions and without spin–orbit coupling, the layer's gap is 4.61 eV, direct or nearly so. The crystal's gap in HSE06 is 4.58 eV.", "In the DFT code's r²SCAN+rVV10, the layer's gap is 3.97 eV with spin–orbit coupling and 4.00 eV without.", "The remaining notes are on the crystal's structure and ground state.", "Another structure of this formula, one from Alexandria in space group P2_1/c, lies 67 meV per atom below the crystal."]}, "run_times": {"this_property": ["r²SCAN+rVV10 single point, 9 runs (9 atoms): from 9 s to 14 s (both of those: 126 k-points) on 4 vCPUs (AMD EPYC), summing to 97 s.", "r²SCAN+rVV10 relaxation in a fixed cell, 4 runs (9 atoms, 21 k-points, cell with vacuum): from 5 s to 11 s (both of those: 5 steps) on 16 vCPUs, summing to 36 s.", "r²SCAN+rVV10 single point with band energies, 4 runs (9 atoms): from 6 s (20 k-points, bands at 31 k-points) to 13 s (21 k-points, bands at 64 k-points, cell with vacuum) on 16 vCPUs (AMD EPYC), summing to 39 s.", "r²SCAN+rVV10 single point with band energies, 2 runs (9 atoms, bands at 15 k-points): 18 s (20 k-points) and 20 s (21 k-points, cell with vacuum) on 4 vCPUs (AMD EPYC).", "HSE06 single point with band energies, 2 runs (9 atoms): 7 s (12 k-points, bands at 3 k-points) and 11 s (48 k-points, bands at 2 k-points) on 16 vCPUs (AMD EPYC).", "r²SCAN+rVV10+SOC single point with band energies (9 atoms, 12 k-points, bands at 12 k-points): 7 s on 16 vCPUs (AMD EPYC).", "Together these used 36 vCPU-minutes."]}}